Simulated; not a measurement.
{"formula": "Ta5Nb2W", "space_group": "Pbam", "property": "optical response and colour of a metal", "method": {"name": "r²SCAN", "program": "dft", "known_error": "In our tests on 21 metals, its reflectance near 633 nm missed the measured one by 4 percentage points in the median, but by 19 to 28 in copper, TiN and AuAl₂, and in an earlier test by 38 in VN."}, "notes": ["The spectrum is that of independent particles, without local fields or spin–orbit coupling. The free electrons' damping isn't calculated, but taken as 0.1 eV. The transitions between bands are smeared by 0.1 eV, and their lifetimes, which would smooth peaks and dips, are left out.", "A reflectance is a flat surface's at normal incidence, and the colour is that of its mirror reflection in daylight. They and ε are means over polarisations. The film is free-standing and has that mean ε, and the sunlight is AM1.5G. The sphere is far smaller than the wavelength, and a value for a range is a mean over photon energy.", "The lowest plasmon is taken as the first energy at which ε₁ rises through zero with an ε₂ under 2, or under 5 if that zero is sharp. The strongest peak of energy loss can lie far higher. Over 8 eV ε₁ often grazes zero, so the plasmon can be many eV wide, and another zero could have counted. Its energy hasn't been tested against measurement."], "values": {"unscreened_plasma_energy_of_free_electrons_eV": 3.84, "least_unscreened_plasma_energy_over_polarisations_eV": 3.66, "polarisation_of_plasmon_and_onset": "none, as they are those of the mean ε", "lowest_plasmon_eV": 21.9, "interband_onset_eV": null, "reflectance_percent": {"450 nm": 53, "550 nm": 57, "633 nm": 62, "650 nm": 63}, "permittivity_at_633_nm": {"ε1": -6.4, "ε2": 24}, "interband_ε2": {"0.5 eV": 124, "0.75 eV": 73, "1 eV": 55, "1.25 eV": 42, "1.5 eV": 34, "2 eV": 23, "3 eV": 17, "5 eV": 15}, "plasmonic_quality_−ε1/ε2_at_633_nm": 0.27, "colour_CIELAB": {"L*": 81, "a*": 1, "b*": 5, "C*": 5}, "sunlight_absorbed_by_an_opaque_piece_percent": 35, "daylight_through_a_10_nm_film_percent": 20, "width_of_hyperbolic_range_eV": 0.0, "absorption_of_a_small_sphere_in_water_um2_per_um3": {"400 to 700 nm": 13, "700 to 1350 nm": 3.6}, "mean_interband_ε2_from_800_to_2500_nm": 60}, "structure": {"cell": {"a": 5.59, "b": 10.927, "c": 4.676}, "sites": [["Ta", "2a", 0, 0, 0], ["Ta", "4g", 0.1461, 0.2535, 0], ["Ta", "4h", 0.1586, 0.6128, 0.5], ["Nb", "4h", 0.157, 0.8705, 0.5], ["W", "2c", 0, 0.5, 0]], "relaxed_in": "r²SCAN", "starting_structure": "a calculated one from the Alexandria database"}, "ground_state": {"method": "r²SCAN", "program": "dft", "energy_above_hull_meV_per_atom": 64, "magnetic_order": "none"}, "notes_on_the_results": {"notes": ["The free electrons' plasma energy is 3.84 eV (4.0 along a, 3.8 along b and 3.7 along c). The mean ε₁ first rises through zero at 2.96 eV, but with an ε₂ of 17 that is too damped to count as a plasmon. The lowest zero that is sharp, or has little loss, is the plasmon at 21.90 eV.", "The mean ε₂ of the transitions between bands is already over 1 at 0.3 eV, the lowest energy that is looked at, so no onset is given. A clear window, in which it stays under 1 just above the plasmon, is looked for only where the plasmon lies under 5 eV.", "At 633 nm, depending on the polarisation, it reflects 62% along a, 63% along b and 61% along c, a contrast of 2 points.", "The absorption of a small sphere of it in water has no strong, clear peak between 0.5 and 5 eV, but rises to 36 μm² per μm³ by 5 eV. The sphere's plasmon needs ε₁ near −3.5 and a small ε₂.", "From 3.74 eV to 4.11 eV, ε₁ is negative for one polarisation and positive for another, and that is the widest of several such stretches. But to count as hyperbolic it has to be larger in size than ε₂ in both, and no such range is 0.05 eV wide. Within that stretch it comes nearest at 3.96 eV, where ε is 1.8 + 19i along a, −1.7 + 18i along b and 0.79 + 16i along c."]}, "run_times": {"this_property": ["r²SCAN single point with independent-particle optics (16 atoms, 210 k-points, 105-point k-mesh for the optics, 272 bands, k·p interpolation between the k-points): 6.0 min on 4 vCPUs (Intel Xeon)."]}}